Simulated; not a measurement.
{"formula": "La2AsN", "space_group": "P2/c", "property": "band gap under pressure", "method": {"name": "r²SCAN+rVV10, from cells of slightly less and more volume with the shape and atoms relaxed, at 0 K", "program": "dft", "known_error": "In our tests of r²SCAN on nine mostly stiff crystals without moments, the gap's dE/d ln V was on average 1.0 eV from the measured one and its dE/dP 7 meV per GPa, though a soft crystal's error per GPa can be many times that."}, "caution": "The crystal's structure or ground state is in some doubt; see the notes after the results.", "values": {"gap_slope_with_pressure_meV_per_GPa": -53.8, "gap_slope_with_log_volume_eV": 2.83, "least_direct_gap_slope_with_log_volume_eV": 2.63, "hydrostatic_bulk_modulus_GPa": 52.6}, "structure": {"cell": {"a": 6.077, "b": 6.039, "c": 12.405, "beta": 116.65}, "sites": [["La", "4g", 0.0918, 0.224, 0.1009], ["La", "4g", 0.3128, 0.229, 0.8512], ["As", "4g", 0.3849, 0.2695, 0.3751], ["N", "4g", 0.0445, 0.1625, 0.6231]], "relaxed_in": "r²SCAN+rVV10", "starting_structure": "a calculated one from the Alexandria database"}, "ground_state": {"method": "r²SCAN+rVV10", "program": "dft", "energy_above_hull_meV_per_atom": 131, "band_gap_eV": 0.55, "magnetic_order": "none"}, "notes_on_the_results": {"notes": ["With 2% less and more volume (steps of 0.02 in ln V), and the shape and atoms relaxed, the pressure changes by +1.11 and −1.00 GPa, which is a bulk modulus of 52.6 GPa. Each 1% of volume changes a by 0.41%, b by 0.38% and c by 0.23%, and the angles too.", "The r²SCAN+rVV10 gap changes by −59 meV when squeezed and by +54 meV when stretched, so dE/d ln V is 2.83 eV and dE/dP is −53.8 meV per GPa.", "The least direct gap changes by −54 meV when squeezed and by +51 meV when stretched, so its dE/d ln V is 2.63 eV and its dE/dP is −50.0 meV per GPa.", "The remaining notes are on the crystal's structure and ground state.", "Another structure of this formula, one built by analogy with a form of La₂BiN, in space group P4/nmm, lies 51 meV per atom below the crystal.", "At its size, the gap in r²SCAN+rVV10 is typically 20 to 40% too narrow, by our tests, and can be under half the real one."]}, "run_times": {"this_property": ["r²SCAN+rVV10 relaxation in a fixed cell, 7 runs (16 atoms, 100 k-points): from 11 s (3 steps) to 68 s (5 steps) on 16 vCPUs, summing to 4.6 min.", "r²SCAN+rVV10 single point with band energies, 3 runs (16 atoms, 60 k-points): from 7 s (bands at 36 k-points) to 24 s (bands at 38 k-points) on 16 vCPUs, summing to 39 s.", "Together these used 84 vCPU-minutes."]}}